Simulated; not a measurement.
{"formula": "Mg3Cd(CO3)4", "space_group": "R32", "property": "spin–orbit splittings at the band edges", "method": {"name": "r²SCAN with spin–orbit coupling", "program": "dft", "known_error": "In our tests on 11 semiconductors with no atom heavier than tellurium, r²SCAN's split-off energies were typically 5% under the measured ones (in Carrier and Wei, arXiv:cond-mat/0403409), while its gaps are usually too narrow, and its spin splittings have had only one test against measurement (Sakano et al., arXiv:1205.3005)."}, "notes": ["The bands, and so the gap, were made self-consistent with spin–orbit coupling, with no atom moved.", "Coordinates of k are in the reciprocal axes of the conventional cell.", "The remaining notes are on the crystal's structure and ground state.", "The gap in r²SCAN is typically 20 to 30% too narrow, by our tests."], "values": {"r²SCAN_gap_without_the_coupling_eV": 4.48, "r²SCAN_gap_with_the_coupling_eV": 4.48, "valence_top_at": "near k = (0.32, 0.35, 0.06)", "conduction_bottom_at": "Γ", "valence_spin_splitting_meV": 3, "conduction_spin_splitting_meV": 0, "conduction_spin_splitting_coefficient_α_eV_Å": "under 0.05"}, "structure": {"cell": {"a": 9.491, "c": 7.704}, "sites": [["Mg", "9d", 0.5425, 0, 0], ["Cd", "3a", 0, 0, 0], ["C", "3b", 0, 0, 0.5], ["C", "9e", 0.4582, 0, 0.5], ["O", "9e", 0.593, 0, 0.5], ["O", "9e", 0.8648, 0, 0.5], ["O", "18f", 0.0093, 0.207, 0.1793]], "relaxed_in": "r²SCAN", "starting_structure": "a calculated one from the Alexandria database"}, "ground_state": {"method": "r²SCAN", "program": "dft", "energy_above_hull_meV_per_atom": 13, "magnetic_order": "none"}, "notes_on_the_results": {"notes": ["Without the coupling, neither edge is a threefold level that lies clear of the other bands, so no split-off energy is given.", "Spins at the valence edge: the band's two branches lie 3.2 meV apart. The edge is a valley away from the k-points at which time reversal makes them meet, so it has no linear coefficient.", "Spins at the conduction edge: the band's two branches lie within 1 meV of each other. Near Γ they have no splitting that is linear in k, or one with a coefficient under 0.05 eV Å."]}, "run_times": {"this_property": ["r²SCAN+SOC single point with band energies (20 atoms, 54 k-points, with a search for the band edges over many further k-points): 43 s on 16 vCPUs (Intel Xeon)."]}}